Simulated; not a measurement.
{"property": "migration barrier of a dopant or an impurity", "host": "Al2O3", "host_structure": "corundum", "guest": "Cr", "defect": "interstitial Cr", "charge": 3, "unpaired_electrons": 3, "choice_of_charge": "A rough first look in r²SCAN tried the charges +3, +2, +1 and 0. This one was taken as the lowest of those over part of the gap. It needn't be the stable one at a given Fermi level.", "definition": "The highest point of the lowest path that was found on which the guest can travel without end in at least one direction, counted from the defect's lowest form (a form is a relaxed local minimum), at a fixed charge and spin. As for diffusion in equilibrium, the path needn't pass through that form, though a guest that starts there has to get out of it first. The guest may take a host atom's site while that atom stays beside it (within 3.3 Å for the lowest form, unless the path has a lower one, and about 4.7 Å on the way, or 0.3 Å more in the larger cell). It leaves out the energy to form the defect, and any trapping at others.", "method": "Plane-wave PAW DFT in our DFT code, on the host's r²SCAN lattice, with the supercell fixed and all atoms free. Forms were relaxed from many starts and joined by climbing-image elastic bands, in r²SCAN at 420 eV, in 80 sites with one mean-value k-point. The search then went on from its low forms and hops in 270 sites with the Γ point. In all it took 159 relaxations and 136 bands in r²SCAN. r²SCAN's barrier is from single points on the deciding structures, at 520 eV with one mean-value k-point. HSE06's adds to each of those the change from r²SCAN to HSE06 in the 80-site cell, where both relaxed the forms and the bands. HSE06 had no search of its own. The number of unpaired electrons was held, and a path on which it changes could be lower. A charged cell has a uniform background, and no correction, which would nearly cancel in a barrier. There is no zero-point, thermal, spin–orbit or added dispersion term.", "known_errors": "Against measured barriers of interstitials, r²SCAN missed 13 in covalent semiconductors, mostly silicon, by 0.11 eV on average (at worst 0.75 too low); 5 of H, Li and He in TiO₂, SnO₂ and In₂O₃ by 0.42 eV on average (at worst 1.15 too low); and 10 loosely measured ones, most in nitrides, by 0.43 eV on average (at worst 1.15 too low). HSE06 did about as well. None was of a halogen or in HfO₂, ZrO₂ or Al₂O₃, and a measured barrier can include trapping or be along a harder direction. The search can miss a lower form or path. A second one, with other random starts and twice the effort, moved 3 of 97 barriers by over 0.1 eV. VASP, on the same structures, came within 0.02 eV of 18 r²SCAN barriers of closed-shell defects in hosts with a gap, on average, and 0.11 at worst.", "doubts": ["Some of these results are doubtful; see the notes after them."], "migration_barrier_eV": {"r2SCAN": 3.34, "HSE06": 3.34}, "r2SCAN_barrier_is_for_travel": "along [0 0 1]", "directions": {"about": "These are r²SCAN's as relaxed, and those by extent count from form A. Directions and planes are in the conventional cell, and stand for their equivalents, which together may span more dimensions than one path does. All but the lowest had a lighter search, and so are upper bounds.", "r2SCAN_barriers_by_extent_of_travel_eV": {"along [0 0 1]": 3.34, "in all three dimensions": 3.79}, "if_it_never_rests_on_a_host_site": {"r2SCAN_barrier_eV": 4.81, "from_a_form_whose_r2SCAN_energy_is_eV": 0.17, "which_is": "Cr between the sites. Nearest to the guest are 6 O at 1.92 Å and 2 Al at 2.32 Å."}}, "path": {"about": "Structures and energies here are r²SCAN's as relaxed, before the final single points, and energies count from form A. A letter stands for all of a form's copies by symmetry, and a hop may be taken either way. Up to five of the lowest forms are listed, with those on the path. Other atoms than those named may lie well off their sites.", "forms": {"A": {"r2SCAN_energy_eV": 0.0, "is": "Cr on a site of Al, with a displaced Al atom 2.8 Å from it. Nearest to the guest are 6 O at 1.90 to 2.07 Å."}, "B": {"r2SCAN_energy_eV": 0.08, "is": "Cr 0.4 Å from a site of Al, with a displaced Al atom 2.3 Å from it. Nearest to the guest are 6 O at 1.87 to 2.02 Å and 1 Al at 2.30 Å."}, "C": {"r2SCAN_energy_eV": 0.17, "is": "Cr between the sites. Nearest to the guest are 6 O at 1.92 Å and 2 Al at 2.32 Å."}, "D": {"r2SCAN_energy_eV": 0.9, "is": "Cr 0.5 Å from a site of Al, with a displaced Al atom 2.4 Å from it. Nearest to the guest are 3 O at 1.83 Å and 3 O at 2.14 Å."}, "E": {"r2SCAN_energy_eV": 1.49, "is": "Cr 0.3 Å from a site of Al, with a displaced Al atom 2.3 Å from it. Nearest to the guest are 6 O at 1.86 to 2.04 Å and 1 Al at 2.30 Å."}, "F": {"r2SCAN_energy_eV": 1.69, "is": "Cr 0.4 Å from a site of Al, with a displaced Al atom 2.3 Å from it. Nearest to the guest are 6 O at 1.85 to 2.01 Å."}, "G": {"r2SCAN_energy_eV": 1.69, "is": "Cr between the sites, with a displaced Al atom 3.3 Å from it. Nearest to the guest are 6 O at 1.88 to 2.08 Å."}}, "hops": [{"hop": 1, "between": ["A", "G"], "largest_moves": "Cr by 1.6 Å", "r2SCAN_energies_along_it_eV": [0.0, 0.58, 2.17, 2.66, 2.07, 1.69]}, {"hop": 2, "between": ["C", "G"], "largest_moves": "Al by 2.7 Å", "r2SCAN_energies_along_it_eV": [0.17, 0.89, 2.52, 2.99, 3.34, 2.55, 1.69], "is_the_highest": true}, {"hop": 3, "between": ["A", "F"], "largest_moves": "Al by 2.7 Å", "r2SCAN_energies_along_it_eV": [0.0, 0.48, 1.85, 2.74, 2.94, 3.3, 2.87, 2.1, 1.69]}, {"hop": 4, "between": ["F", "B"], "largest_moves": "Al by 1.5 Å", "r2SCAN_energies_along_it_eV": [1.69, 1.96, 1.42, 0.52, 0.08]}, {"hop": 5, "between": ["B", "B"], "largest_moves": "Cr by 1.9 Å, Al by 1.7 Å and Al by 1.7 Å", "r2SCAN_energies_along_it_eV": [0.08, 0.7, 0.98, 1.19, 2.12, 1.31, 0.97, 0.7, 0.08]}], "a_sequence_of_hops_that_repeats": [1, 2, 2, 1, 3, 4, 5, 4, 3], "at_the_highest_saddle": "Nearest to the guest are 6 O at 1.87 to 2.05 Å."}, "r2SCAN_as_relaxed_by_sites_in_the_supercell_eV": {"80": 3.27, "270": 3.34, "80, for the larger cell's form and saddle": 3.27}, "structures": {"about": "The cells are the host's r²SCAN ones. The atoms are those within 4.5 Å of the guest, in Å from it, as r²SCAN relaxed them. The saddle needn't lie beside the lowest form.", "space_group": "R-3c (167)", "conventional_cell_ang": [[4.759, 0.0, 0.0], [-2.379, 4.121, 0.0], [0.0, 0.0, 12.995]], "supercell_ang": [[-7.138, -12.364, 0.0], [-7.138, 12.364, 0.0], [0.0, -8.242, -12.995]], "lowest_form": ["Cr 0.00 0.00 0.00", "O 0.91 -1.41 0.88", "O 0.68 1.57 0.90", "O 1.41 0.00 -1.34", "O -1.78 0.05 0.90", "O -0.80 -1.25 -1.33", "O -0.92 1.36 -1.26", "Al -0.01 -0.05 -2.70", "Al 2.36 -1.39 -0.45", "Al -2.45 1.39 -0.20", "Al 0.02 2.83 -0.45", "Al -2.43 -1.46 -0.47", "O 3.05 -0.10 0.86", "O -1.70 -2.58 0.87", "Al 2.36 1.38 1.73", "Al -0.04 -2.75 1.73", "O -1.65 2.68 0.86", "O 1.60 0.13 3.03", "O -0.79 -1.44 3.02", "O -3.22 0.09 -1.27", "Al 2.35 1.40 -2.15", "Al 2.34 -1.37 2.21", "Al -0.04 -2.78 -2.15", "Al -2.43 1.39 2.12", "O 1.60 -2.85 -1.29", "O 1.61 2.86 -1.30", "O -0.95 1.42 3.12", "Al 0.01 2.77 2.26", "Al -2.45 -1.39 2.24", "Al -2.43 1.38 -2.52", "O 0.84 1.39 -3.44", "O 0.69 -1.51 -3.48", "O -1.66 0.11 -3.54", "Al -0.03 0.00 3.91", "O 3.07 -2.63 0.87", "O 0.65 4.02 0.88", "O -3.87 -1.35 0.86", "O -3.97 1.43 0.86", "O 1.40 -2.73 3.05", "O 3.25 2.76 0.88", "O -3.16 2.72 -1.27", "O 1.63 2.66 3.06", "O 0.68 -4.23 0.88", "O 3.99 -1.25 -1.30", "O 3.98 1.27 -1.29", "O -0.98 -4.11 -1.28", "O -1.00 4.12 -1.28", "O -3.15 0.09 3.13", "O -3.17 -2.86 -1.30"], "highest_saddle": ["Cr 0.00 0.00 0.00", "O -0.87 1.44 0.82", "O -0.69 -1.56 0.85", "O 1.80 0.08 0.66", "O -1.49 -0.08 -1.24", "O 0.80 1.35 -1.25", "O 0.90 -1.36 -1.24", "Al 0.08 -0.03 -2.42", "Al 1.59 -0.75 2.11", "Al -2.41 -1.43 0.07", "Al -2.37 1.45 -0.42", "Al 0.07 2.83 0.04", "Al -0.02 -2.83 -0.46", "Al 2.56 1.39 -0.51", "Al 2.60 -1.45 -0.18", "O -3.01 0.09 0.88", "O 1.61 -2.51 1.05", "O 1.74 2.62 0.86", "O -1.37 2.74 -1.32", "O 0.92 1.11 3.03", "O -1.61 -2.65 -1.31", "Al -2.21 1.24 2.26", "O -1.42 -0.07 3.17", "O 3.20 -0.14 -1.38", "Al -0.02 -2.87 2.28", "Al 2.49 1.56 2.22", "O 0.79 -1.55 3.33", "O -0.63 1.25 -3.49", "O -0.67 -1.30 -3.49", "Al -2.34 -1.46 -2.65", "Al 0.05 2.77 -2.65", "O 1.55 -0.05 -3.51", "Al 2.53 -1.41 -2.77", "O -3.05 2.63 0.87", "O -0.62 -4.03 0.90", "O -3.75 -1.39 -1.28", "O 3.91 1.36 0.88", "O 0.81 3.97 -1.29", "O 3.13 -0.17 2.88", "Al 0.02 -0.06 4.35", "O -3.24 -2.81 0.89", "O 3.20 -2.67 -1.35", "O -0.66 4.24 0.88", "O -1.54 2.80 3.02", "O -3.96 1.46 -1.29", "O 4.12 -1.50 0.83", "O 0.83 -4.22 -1.25"]}, "notes_on_the_results": {"doubts": ["1 of the search's elastic bands or relaxations gave no result, which could hide a lower path."]}, "warnings_in_any_run_including_those_set_aside": {"cutoff_below_recommended": "The cutoff of 420 eV is below the recommended 500 eV.", "changed_orbitals": "An atom's p, d or f electrons moved to other orbitals or atoms between two SCF runs.", "neb_electronic_states": "The barrier may be based on energies from two different electronic states.", "changed_spin": "The magnetic moment of an atom or the cell changed by 1.0 Bohr magnetons between two SCF runs.", "neb_end_point": "The first end point is at least 1.098 eV higher than another geometry on the same side of the energy maximum, so the barrier from this end point is underestimated."}, "run_times": ["a first look at one charge, with several r²SCAN relaxations side by side, in our DFT code (81 atoms): 307 s on 16 vCPUs (AMD EPYC).", "a stretch of the search, which is many r²SCAN relaxations and elastic bands, in our DFT code, 5 runs (81 to 271 atoms): 314 to 6,509 s each on 16 vCPUs (AMD EPYC).", "r²SCAN single point, in our DFT code, 4 runs (81 atoms): 13 to 29 s each on 16 vCPUs (AMD EPYC).", "r²SCAN single point, at the higher cutoff and on the finer mesh, in our DFT code, 5 runs (271 atoms): 93 to 136 s each on 16 vCPUs (AMD EPYC).", "relaxations in r²SCAN and then in HSE06, in our DFT code, 3 runs (81 atoms): 95 to 108 s each on 16 vCPUs (AMD EPYC).", "elastic bands in r²SCAN and then in HSE06, with their ends' relaxations, in our DFT code, 2 runs (81 atoms): 423 to 434 s each on 16 vCPUs (AMD EPYC).", "HSE06 single point, in our DFT code (81 atoms): 59 s on 16 vCPUs (AMD EPYC)."]}